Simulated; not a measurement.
{"material": "amorphous SiO₂/largely crystalline HfO₂ with an oxide layer of 75% Ga and 25% Te", "family": "dipole layers between amorphous silica and largely crystalline hafnia", "design": {"dopant": "Te", "codopant": "Ga", "share": 75}, "added_cations_1e14_per_cm2": {"Ga": 5.44, "Te": 1.81}, "method": "Learned potentials made this structure. NEP89 quenched the two films, and PET-MAD relaxed them, and then, with every mass set to 25 u, melted the middle of the stack at 5000 K, held it at 3200 K for 4.5 ps, cooled it to 1400 K in 9 ps and then to 100 K, and relaxed it. r²SCAN at 500 eV (PAW, Γ point, dipole correction) then relaxed it for up to 12 steps, towards 0.12 eV/Å. Atoms tagged 0 stayed where the potentials put them, and those tagged 2 moved as one body. The undoped stacks' and crystalline oxides' values were calculated beforehand in the DFT code, with the same PAW files. A threshold shift is the vacuum step of a blank, which is the same stack with a layer of HfO₂, less this stack's.", "check_against_measurements": "This method missed its check: for six elements, differences between mean shifts were 0.32 V off, where 0.25 was allowed and predicting no change gives 0.44. That supports a large change's direction, and not its size. The other quantities are unchecked. No measured shift was compared for Ga. No measured shift was compared for Te.", "limits": "There is no silicon channel, gate metal or fixed charge, and the layer was put at the interface by hand. The potentials have no explicit long-range electrostatics. PET-MAD's energies favour large dipoles more than r²SCAN's do, so it probably exaggerates differences between layers. The slab's free faces can set its gap. The melt's height is fixed by an assumed volume for each oxide, which the added thickness mostly repeats.", "note": "This is one small glass. Its step scatters from glass to glass by 0.6 to 1.2 V, depending on the layer, so only the mean of many is a prediction. A state's shares are as the DFT code divides it among the atoms, and another division would give other shares.", "zero_of_the_shifts": "The blank only adds HfO₂ to HfO₂, which should shift nothing, yet its vacuum step lies 0.26 ± 0.05 V from that of the stack with no layer, for an unknown cause. So the zero of these shifts is unsure by about that much, and those from the blank were mostly more negative than the measured ones. This layer's mean shift is negative from the blank and positive from the stack with no layer, so the calculation doesn't show which way it moves a threshold.", "threshold_shift_of_all_cells_V": {"mean": -0.071, "standard_error": 0.067, "cells": 128, "mean_from_the_stack_with_no_layer": 0.193}, "r2SCAN": {"vacuum_step_hafnia_less_silica_eV": -1.211, "slab_gap_eV": 3.617, "highest_filled_state_shares": {"O": 0.95, "Si": 0.0, "Hf": 0.05, "Te": 0.0, "Ga": 0.0}, "lowest_empty_state_shares": {"O": 0.44, "Si": 0.01, "Hf": 0.04, "Te": 0.46, "Ga": 0.04}, "threshold_shift_V": -0.065, "largest_force_left_eV_per_angstrom": 0.097, "dopants": {"Ga": {"effective_coordination_number": 4.07, "oxygen_bond_angstrom": 1.861, "share_of_its_oxygens_on_Si": 0.33, "share_of_its_oxygens_on_Hf": 0.57}, "Te": {"effective_coordination_number": 2.99, "oxygen_bond_angstrom": 1.885, "share_of_its_oxygens_on_Si": 0.33, "share_of_its_oxygens_on_Hf": 0.33}}, "Si_O_Si_bridges": 40, "oxygens_on_one_Si": 16, "O_O_bonds": 0}, "structure_from_the_learned_potentials": {"cell_angstrom": [10.5, 10.5, 29.0], "elements": "O O O O O O Si O Si Si Si O O O O O Si Si Si O O O O O O Si Si Si O O O Si O O O O Si O O O O Si O O O O Si Si O O Si Si O O Si O O O O O Si Si Si Si O O O Si O O O Si O O Hf O O Hf Hf Hf O O O Hf O O O O Hf O O O Hf O O Hf O O O O Hf O Hf O O Hf O O O O O O Hf Hf Hf O Hf Hf O O O Hf Hf O Hf O O O Hf O Hf O O O O O O O O Hf Hf O O Hf Te Ga O O O O O Ga Ga O O O Te O Ga O O O Ga O Ga", "tags": "010001100100101110101101100111011110100001101111011100001100000110101010222211121121122122122121222111221222211122111111122211121211212121222211111111111111111111111", "positions_angstrom": [[2.609, 7.785, 8.29], [5.671, 6.287, 11.951], [5.663, 5.964, 8.506], [4.306, 8.141, 6.341], [8.296, 1.01, 6.178], [7.755, 7.928, 11.957], [9.953, 3.083, 13.954], [8.242, 5.737, 7.502], [5.286, 4.387, 8.44], [9.568, 4.744, 11.51], [10.488, 8.053, 6.455], [6.395, 3.799, 7.431], [4.053, 2.747, 15.57], [2.153, 3.563, 5.721], [5.688, 3.693, 9.852], [1.217, 9.799, 9.482], [4.896, 3.73, 16.539], [8.825, 5.439, 6.015], [1.305, 8.208, 9.133], [3.838, 4.085, 7.778], [5.074, 1.21, 10.356], [6.935, 1.649, 15.139], [0.274, 1.742, 6.011], [9.716, 1.458, 13.698], [8.59, 3.853, 14.31], [6.728, 1.001, 6.508], [0.624, 3.317, 6.256], [3.469, 1.752, 14.395], [7.908, 7.288, 9.599], [10.372, 3.625, 12.458], [6.477, 1.127, 8.136], [5.798, 0.186, 9.292], [10.368, 6.092, 11.885], [6.786, 9.732, 10.152], [7.342, 0.097, 13.225], [6.797, 8.0, 7.525], [0.488, 3.212, 9.43], [1.538, 8.068, 5.937], [9.853, 0.628, 8.206], [2.889, 5.972, 6.266], [6.051, 10.086, 6.084], [1.389, 6.63, 11.929], [0.136, 1.708, 10.137], [4.785, 4.361, 5.361], [6.523, 2.398, 12.265], [1.906, 3.48, 10.138], [5.408, 2.654, 11.065], [10.352, 0.17, 9.647], [9.567, 6.902, 5.717], [9.806, 4.198, 10.012], [7.96, 8.662, 10.508], [7.21, 6.447, 12.421], [9.976, 4.324, 5.686], [4.895, 9.647, 8.406], [7.15, 6.618, 8.319], [6.222, 2.207, 5.524], [4.467, 7.742, 15.072], [1.491, 7.486, 10.566], [7.487, 4.775, 5.252], [0.604, 3.731, 7.81], [3.409, 4.463, 6.244], [5.507, 8.925, 7.087], [6.265, 3.812, 5.81], [6.383, 1.411, 13.594], [2.5, 5.414, 11.932], [0.049, 7.833, 8.107], [9.709, 9.127, 13.582], [2.859, 7.511, 6.706], [8.037, 5.163, 11.782], [9.984, 9.557, 6.106], [9.309, 9.62, 10.387], [9.77, 0.587, 6.599], [8.737, 3.651, 21.734], [1.744, 8.902, 21.741], [6.988, 10.315, 22.219], [3.488, 1.256, 23.748], [8.075, 0.334, 17.74], [0.421, 2.872, 17.018], [1.69, 3.557, 19.648], [5.239, 2.403, 23.322], [5.42, 9.113, 17.337], [5.353, 2.928, 17.901], [3.493, 8.947, 23.699], [8.031, 5.252, 15.568], [7.101, 5.065, 20.038], [1.74, 6.18, 21.931], [6.99, 6.506, 23.743], [8.838, 3.296, 17.132], [6.989, 5.065, 22.218], [1.74, 3.652, 21.736], [7.399, 2.533, 19.285], [5.242, 3.649, 21.735], [3.489, 10.315, 22.222], [2.108, 10.032, 18.118], [8.739, 8.9, 21.737], [6.863, 6.472, 18.696], [10.491, 6.506, 23.745], [5.238, 0.928, 21.933], [6.99, 1.257, 23.744], [6.813, 0.023, 20.159], [1.439, 10.2, 16.306], [2.219, 6.787, 16.618], [8.738, 2.403, 23.319], [3.491, 3.698, 23.693], [3.189, 4.961, 19.978], [1.742, 7.651, 23.323], [1.74, 0.93, 21.933], [10.489, 1.258, 23.746], [3.491, 6.504, 23.744], [0.038, 4.889, 20.192], [6.767, 6.794, 16.624], [4.96, 0.638, 18.666], [10.489, 10.317, 22.222], [3.49, 5.065, 22.217], [8.711, 9.674, 19.266], [4.142, 5.11, 16.961], [5.516, 2.132, 19.924], [3.116, 6.197, 18.453], [8.731, 5.667, 18.0], [1.197, 4.794, 17.913], [2.767, 0.498, 15.139], [5.24, 7.652, 23.319], [1.74, 2.403, 23.321], [10.489, 8.948, 23.697], [5.326, 9.234, 19.44], [3.427, 2.248, 20.084], [6.407, 4.104, 16.054], [8.739, 0.927, 21.931], [0.162, 6.818, 17.434], [5.238, 8.9, 21.734], [7.29, 2.055, 17.201], [3.419, 9.818, 20.137], [5.24, 6.177, 21.929], [0.044, 10.076, 20.076], [6.987, 8.948, 23.694], [0.038, 0.999, 16.406], [6.99, 3.699, 23.695], [4.847, 7.126, 18.971], [10.486, 3.699, 23.692], [10.489, 5.067, 22.218], [8.74, 7.652, 23.322], [8.74, 6.179, 21.931], [10.403, 2.615, 19.1], [8.907, 3.994, 19.404], [8.802, 10.494, 14.506], [3.117, 0.956, 18.762], [1.584, 7.411, 19.011], [0.516, 3.424, 15.104], [2.394, 2.352, 13.343], [0.501, 8.522, 15.991], [4.798, 1.116, 13.663], [1.619, 9.08, 19.788], [4.324, 5.288, 12.525], [4.229, 3.487, 11.843], [9.818, 6.35, 15.531], [1.521, 7.376, 13.362], [6.056, 8.37, 15.77], [2.184, 2.318, 17.864], [0.063, 7.685, 14.407], [9.579, 8.269, 18.215], [7.358, 6.385, 14.05], [3.941, 5.044, 14.239], [3.43, 6.225, 15.421], [7.208, 8.194, 19.452], [2.297, 3.42, 11.888]]}, "structure_after_r2SCAN": {"cell_angstrom": [10.5, 10.5, 29.0], "elements": "O O O O O O Si O Si Si Si O O O O O Si Si Si O O O O O O Si Si Si O O O Si O O O O Si O O O O Si O O O O Si Si O O Si Si O O Si O O O O O Si Si Si Si O O O Si O O O Si O O Hf O O Hf Hf Hf O O O Hf O O O O Hf O O O Hf O O Hf O O O O Hf O Hf O O Hf O O O O O O Hf Hf Hf O Hf Hf O O O Hf Hf O Hf O O O Hf O Hf O O O O O O O O Hf Hf O O Hf Te Ga O O O O O Ga Ga O O O Te O Ga O O O Ga O Ga", "tags": "010001100100101110101101100111011110100001101111011100001100000110101010222211121121122122122121222111221222211122111111122211121211212121222211111111111111111111111", "positions_angstrom": [[2.609, 7.785, 8.29], [5.484, 6.362, 11.734], [5.663, 5.964, 8.506], [4.306, 8.141, 6.341], [8.296, 1.01, 6.178], [7.635, 7.987, 11.916], [9.615, 3.224, 13.808], [8.242, 5.737, 7.502], [5.286, 4.387, 8.44], [9.373, 4.827, 11.336], [10.488, 8.053, 6.455], [6.395, 3.799, 7.431], [3.739, 2.862, 15.415], [2.153, 3.563, 5.721], [5.656, 3.708, 9.849], [1.212, 9.842, 9.45], [4.493, 3.958, 16.336], [8.825, 5.439, 6.015], [1.306, 8.248, 9.118], [3.838, 4.085, 7.778], [4.986, 1.228, 10.311], [6.651, 1.742, 15.036], [0.274, 1.742, 6.011], [9.366, 1.601, 13.55], [8.258, 3.984, 14.178], [6.728, 1.001, 6.508], [0.624, 3.317, 6.256], [3.22, 1.809, 14.276], [7.911, 7.319, 9.581], [10.107, 3.748, 12.342], [6.477, 1.127, 8.136], [5.769, 0.21, 9.282], [10.211, 6.176, 11.616], [6.779, 9.789, 10.14], [7.076, 0.147, 13.141], [6.797, 8.0, 7.525], [0.377, 3.236, 9.401], [1.538, 8.068, 5.937], [9.853, 0.628, 8.206], [2.889, 5.972, 6.266], [6.051, 10.086, 6.084], [1.221, 6.669, 11.866], [0.094, 1.735, 10.141], [4.785, 4.361, 5.361], [6.356, 2.482, 12.231], [1.765, 3.601, 10.102], [5.268, 2.682, 11.022], [10.339, 0.193, 9.652], [9.567, 6.902, 5.717], [9.618, 4.183, 9.876], [7.933, 8.702, 10.479], [7.002, 6.513, 12.282], [9.976, 4.324, 5.686], [4.895, 9.647, 8.406], [7.15, 6.618, 8.319], [6.222, 2.207, 5.524], [3.992, 8.032, 14.961], [1.496, 7.592, 10.582], [7.487, 4.775, 5.252], [0.604, 3.731, 7.81], [3.409, 4.463, 6.244], [5.507, 8.925, 7.087], [6.265, 3.812, 5.81], [6.138, 1.468, 13.509], [2.321, 5.456, 11.913], [0.049, 7.833, 8.107], [9.574, 9.332, 13.437], [2.859, 7.511, 6.706], [7.854, 5.256, 11.631], [9.984, 9.557, 6.106], [9.302, 9.628, 10.379], [9.77, 0.587, 6.599], [8.277, 3.962, 21.492], [1.284, 9.213, 21.498], [6.528, 10.626, 21.977], [3.028, 1.567, 23.506], [7.747, 0.576, 17.577], [0.013, 3.059, 16.828], [1.256, 3.856, 19.425], [4.779, 2.714, 23.08], [5.171, 9.409, 17.088], [4.897, 3.245, 17.766], [3.033, 9.258, 23.457], [7.678, 5.366, 15.458], [6.637, 5.336, 19.806], [1.28, 6.491, 21.689], [6.53, 6.817, 23.501], [8.434, 3.482, 16.924], [6.529, 5.376, 21.976], [1.28, 3.963, 21.494], [6.961, 2.778, 19.112], [4.782, 3.96, 21.493], [3.029, 10.626, 21.98], [1.654, 10.322, 17.913], [8.279, 9.21, 21.495], [6.402, 6.74, 18.466], [10.031, 6.817, 23.503], [4.778, 1.239, 21.691], [6.53, 1.568, 23.502], [6.381, 0.263, 19.929], [1.096, 10.337, 16.082], [1.777, 6.988, 16.336], [8.278, 2.714, 23.077], [3.031, 4.008, 23.451], [2.745, 5.268, 19.739], [1.282, 7.962, 23.081], [1.28, 1.24, 21.69], [10.029, 1.568, 23.504], [3.031, 6.815, 23.502], [-0.435, 5.211, 19.942], [6.324, 6.98, 16.391], [4.531, 0.926, 18.45], [10.029, 10.627, 21.98], [3.03, 5.376, 21.975], [8.264, 9.875, 19.105], [3.701, 5.32, 16.732], [5.032, 2.484, 19.704], [2.694, 6.454, 18.165], [8.252, 5.847, 17.745], [0.751, 5.047, 17.694], [2.547, 0.538, 15.006], [4.78, 7.963, 23.077], [1.28, 2.713, 23.079], [10.029, 9.259, 23.455], [4.89, 9.513, 19.201], [2.96, 2.52, 19.905], [6.029, 4.243, 15.887], [8.279, 1.238, 21.689], [-0.298, 7.004, 17.288], [4.778, 9.211, 21.492], [6.878, 2.247, 17.057], [2.976, 10.108, 19.901], [4.78, 6.488, 21.687], [-0.394, 10.331, 19.839], [6.527, 9.259, 23.452], [-0.257, 1.182, 16.164], [6.53, 4.01, 23.453], [4.39, 7.428, 18.677], [10.026, 4.01, 23.45], [10.029, 5.378, 21.976], [8.28, 7.963, 23.08], [8.28, 6.49, 21.689], [9.979, 2.888, 18.917], [8.456, 4.24, 19.208], [8.556, 10.605, 14.386], [2.686, 1.233, 18.558], [1.178, 7.697, 18.74], [0.2, 3.598, 14.93], [2.139, 2.403, 13.238], [0.025, 8.719, 15.894], [4.549, 1.187, 13.534], [1.186, 9.347, 19.56], [4.182, 5.356, 12.4], [4.065, 3.533, 11.754], [9.443, 6.503, 15.368], [1.258, 7.333, 13.357], [5.664, 8.56, 15.525], [1.782, 2.613, 17.679], [-0.239, 7.814, 14.3], [9.069, 8.402, 18.099], [7.024, 6.448, 13.899], [3.833, 5.258, 14.139], [2.994, 6.453, 15.126], [6.724, 8.421, 19.292], [2.13, 3.502, 11.836]]}, "run_times": ["melt and quench of 2 cells with the learned potential PET-MAD, 64 runs (165 atoms): 2,039 to 6,008 s each on 4 vCPUs (AMD EPYC, Intel Xeon).", "r²SCAN relaxation, 128 runs (165 atoms): 120 to 684 s each on 16 vCPUs (AMD EPYC, Intel Xeon).", "HSE06 single point, 4 runs (165 atoms): 611 to 783 s each on 16 vCPUs (AMD EPYC)."]}